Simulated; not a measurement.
{"fragment": "Ru(PhEt)(chd)", "formula": "RuC14H18", "covered_by": "O*, 8 in the cell, or 5.0 a nm²", "abbreviations": {"PhEt": "ethylbenzene, C8H10", "chd": "1,3-cyclohexadiene, C6H8"}, "face": "Ru(0001)", "about": "Part of a network of reactions for the thermal atomic layer deposition of Ru on itself. The slab was cut from the crystal at rev-vdW-DF2's lattice (a = 2.711, c = 4.276 Å), and is 6.4 Å thick, with its lowest 50% of atoms held. In rev-vdW-DF2's tests of this slab with Cl, CO and an adatom, a finer k-mesh than the energies' moved an energy of adsorption by up to 0.01 eV (0.5%), a wider cell (where the site was the same) by 0.01 eV (0.6%), and more held layers by 0.07 eV (3.3%), where the percentages are of those energies' mean size.", "method": "Plane-wave PAW DFT in our DFT code. rev-vdW-DF2 made the structures and vibrations, from starts that learned potentials proposed, and r²SCAN+rVV10, optB88-vdW and RPBE are single points on those structures. optB88-vdW is close kin to rev-vdW-DF2, so their agreement shows little. RPBE has no dispersion, so it binds large fragments too weakly, to the slab and to each other. A star marks what is adsorbed. Energies are electronic, with no zero-point energy unless they say so. PET-MAD ran with D3 dispersion. The slab is Ru100, with its lowest 50 atoms held, in a cell of 1.59 nm² by 27.5 Å, with a dipole correction. Its k-mesh is 2×2 shifted for structures and 3×3 shifted for energies, which are extrapolated from a Gaussian smearing of 0.2 eV. Each energy had a search for lower electronic states. rev-vdW-DF2's also tested for a magnet, and the other methods have spin only where it found one. In a bond or a structure the slab's atoms are marked (s) and the layer's (l), and z is from the slab's highest atom under the layer alone. Atoms count as bonded within 1.22 times the sum of their covalent radii plus 0.1 Å, and hollows of different stacking aren't told apart. Wavenumbers are with the slab held still, so by the reduced mass the stretch of a bond to one of its atoms is too low, by up to about half where that atom is much the lighter. The layer is held still too, so the stretch of a heavy atom's bond to one of its light atoms can be several times too low. The layer's copies are spectators, and whatever the equation names is added to them. Every structure has that same count, which stay whole on the slab but are arranged anew, and its energy is taken against the layer alone, as its own search arranged it, which needn't be the lowest way. What is added can squeeze the spectators into the rest of a small cell, which can cost more than on a wide face at this coverage. Only a metal atom that is added, bare or in a complex, may bond to spectators, and not if one of its ligands is their like. Any other bond to one counts as another species, and so as another step. Whether such a layer would form, or last at a process's temperature, isn't tested here.", "the_layer_alone_in_rev-vdW-DF2": {"copies_by_their_bonds": {"O to 3 Ru": 8}}, "known_errors": ["Against 9 binding energies of H, O and small molecules on Ru, Rh and Ir, derived from measurements, the mean absolute error was 0.33 eV (29% of the mean size) in rev-vdW-DF2, 0.49 (43%) in r²SCAN+rVV10, 0.33 (29%) in optB88-vdW and 0.29 (25%) in RPBE. In rev-vdW-DF2, all of them were too strong. RPBE's error is mostly that of NH₃ and two alkanes, which it binds too weakly or not at all. In rev-vdW-DF2, 7 differences between them of over 0.2 eV (0.61 on average) were 25% off, and 100% had the right sign. So rev-vdW-DF2 missed our pass mark (0.2 eV and 25%, with differences under 50% off and 85% right in sign). Trends between faces are barely tested. No measured case had a halogen, a precursor or a large ligand, or was on Mo or a compound.", "In all 26 whole reactions that were checked against tabulated enthalpies (of metal halides, carbonyls and RuO₄), all four methods put the way from the gaseous precursor to the film too far uphill, by a mean 1.6 to 1.9 eV a molecule (47% to 57% of the mean size). Their spread doesn't show this error, and how it's shared among the steps is unknown.", "That check is of clean faces. Among spectators only two values were checked, water's binding among O on Ru and CO's barrier to burning among O on Rh (with 0.44 of a layer, against the measured 0.5), and the mean absolute error was 0.18 eV (20% of the mean size) in rev-vdW-DF2, 0.33 (37%) in r²SCAN+rVV10, 0.18 (21%) in optB88-vdW and 0.27 (30%) in RPBE. These are too few for a pass.", "A lower arrangement may exist. A fragment that is no step's reactant has seldom had such a start.", "Of 161 random states and tops on covered faces, a search twice as long from another seed found one lower by over 0.1 eV for 29 (18%), by 1.12 eV at most, and only a higher one for 25. It found one for 1 of the 2 that had none.", "In 14 random cases with no spin in the narrower cells, VASP's r²SCAN+rVV10 gave the saddles' heights over their two ends within 0.008 eV of this program's on average (1.0% of their mean size), and 0.04 eV at worst."], "search": "The learned potential PET-MAD relaxed 56 starts, and then 32 changes to the lowest. The starts brought the free molecule down onto the layer or into a hole in it, or took its poses from the clean face, so a lower form may lie behind a barrier. Another learned potential relaxed the lowest again. DFT relaxed 5 of the proposed structures.", "reaction": "Ru(PhEt)(chd)(g) → Ru(PhEt)(chd)*", "its_energy_eV": {"covered": {"rev-vdW-DF2": -1.82, "r²SCAN+rVV10": -2.22, "optB88-vdW": -1.76, "RPBE": 0.62, "range": "2.84 eV, 177% of their mean size (0.46 eV without RPBE)", "signs": "differ, but only by RPBE's"}, "clean": {"rev-vdW-DF2": -1.94, "r²SCAN+rVV10": -2.39, "optB88-vdW": -1.85, "RPBE": 0.39}}, "rise_from_the_clean_face_eV": {"rev-vdW-DF2": 0.12, "r²SCAN+rVV10": 0.18, "optB88-vdW": 0.09, "RPBE": 0.23, "range": "0.14 eV, 90% of their mean size (0.09 eV without RPBE)", "signs": "agree"}, "in_rev-vdW-DF2": {"bonded": "C to 1 Ru (×3)", "bonded_on_the_clean_face": "C to 1 Ru (×4)", "bonds_to_the_slab_Å": {"C10–Ru(s)": [2.32], "C14–Ru(s)": [2.23], "C18–Ru(s)": [2.28]}, "own_bonds_Å": {"C2–C6": 1.52, "Ru1–C9": 2.13, "C6–C9": 1.5, "Ru1–C10": 2.33, "C9–C10": 1.46, "Ru1–C12": 2.27, "C10–C12": 1.46, "Ru1–C14": 2.27, "C12–C14": 1.46, "Ru1–C16": 2.28, "C14–C16": 1.46, "Ru1–C18": 2.29, "C9–C18": 1.46, "C16–C18": 1.46, "Ru1–C20": 2.14, "Ru1–C22": 2.13, "C20–C22": 1.43, "Ru1–C24": 2.14, "C22–C24": 1.44, "C24–C26": 1.52, "C26–C29": 1.54, "Ru1–C32": 2.15, "C20–C32": 1.43, "C29–C32": 1.52}, "bader_charge_e": 0.15, "bader_charges_e": {"Ru1": 0.66, "C2": 0.04, "C6": 0.04, "C9": -0.07, "C10": -0.16, "C12": -0.15, "C14": -0.19, "C16": -0.16, "C18": -0.18, "C20": -0.1, "C22": -0.1, "C24": -0.1, "C26": 0.06, "C29": 0.06, "C32": -0.11}, "work_function_eV": {"the_layer_alone": 5.69, "with_it": 4.23}, "wavenumbers_cm-1": "33 39 60 69 70 83 100 118 125 140 171 179 207 217 264 277 304 364 383 397 406 436 444 476 501 517 545 560 570 611 700 723 774 783 814 829 831 835 849 867 875 889 894 897 923 946 950 973 987 996 1004 1019 1047 1054 1076 1098 1100 1127 1153 1165 1204 1222 1241 1244 1277 1293 1300 1314 1322 1354 1356 1366 1374 1384 1400 1411 1419 1438 1440 1444 1451 2472 2902 2916 2957 2959 2966 2975 2977 3026 3027 3032 3035 3061 3065 3067 3076 3082 3085", "to_the_nearest_spectators_Å": ["H13–O(l) 2.51", "H19–O(l) 2.55", "H15–O(l) 2.58"], "structure_Å": "Ru1 0.00 0.00 3.96; C2 3.69 0.92 3.73; H3 4.57 1.56 3.78; H4 3.28 0.80 4.75; H5 4.02 -0.06 3.36; C6 2.65 1.55 2.81; H7 2.36 2.56 3.16; H8 3.20 1.78 1.84; C9 1.40 0.76 2.55; C10 1.45 -0.67 2.26; H11 2.35 -1.23 2.55; C12 0.20 -1.41 2.20; H13 0.22 -2.49 2.38; C14 -1.09 -0.74 2.11; H15 -2.01 -1.27 2.36; C16 -1.07 0.72 2.08; H17 -2.02 1.26 2.23; C18 0.17 1.48 2.22; H19 0.10 2.54 2.49; C20 0.86 -0.33 5.90; H21 1.93 -0.45 6.03; C22 0.26 0.97 5.84; H23 0.86 1.88 5.94; C24 -1.14 0.97 5.49; H25 -1.59 1.94 5.25; C26 -2.08 -0.05 6.11; H27 -3.02 -0.06 5.54; H28 -2.34 0.27 7.14; C29 -1.44 -1.46 6.12; H30 -1.43 -1.88 7.15; H31 -2.03 -2.16 5.52; C32 -0.02 -1.42 5.59; H33 0.45 -2.39 5.42; Ru(s) 1.45 -0.83 -0.05; Ru(s) -1.24 -0.82 -0.11; Ru(s) 0.11 1.52 -0.06; O(l) 0.04 -4.71 1.23; O(l) 0.01 4.71 1.15; O(l) -3.96 -2.48 1.19"}, "run_times": ["a search for a fragment's layers with the learned potential PET-MAD (137 atoms): 3,325 s on 16 vCPUs (AMD EPYC).", "anneals by molecular dynamics, and relaxations with a learned potential, and not DFT (108 atoms): 91 s on one shared H100.", "relaxations with a learned potential, and not DFT, 2 runs (108 to 141 atoms): 1 to 2 s each on one shared H100.", "rev-vdW-DF2 relaxation of a slab in our DFT code, 9 runs (108 to 141 atoms): 76 to 2,013 s each on 16 vCPUs (AMD EPYC, Intel Xeon).", "rev-vdW-DF2 single point on a slab in our DFT code, with a search for lower electronic states, 3 runs (108 atoms): 48 to 780 s each on 16 vCPUs (AMD EPYC).", "a search for a fragment's poses with the learned potential PET-MAD (133 atoms): 677 s on 16 vCPUs (AMD EPYC).", "a search for a fragment's poses among spectators with the learned potential PET-MAD (141 atoms): 672 s on 16 vCPUs (Intel Xeon).", "r²SCAN+rVV10 single point on a slab in our DFT code, with a search for lower electronic states, 2 runs (108 to 141 atoms): 284 to 1,612 s each on 16 vCPUs (AMD EPYC, Intel Xeon).", "optB88-vdW single point on a slab in our DFT code, with a search for lower electronic states, 2 runs (108 to 141 atoms): 93 to 170 s each on 16 vCPUs (AMD EPYC).", "RPBE single point on a slab in our DFT code, with a search for lower electronic states, 2 runs (108 to 141 atoms): 75 to 146 s each on 16 vCPUs (AMD EPYC).", "a run of our DFT code that needed more memory (141 atoms): 1,055 s on 16 vCPUs (AMD EPYC).", "rev-vdW-DF2 single point on a slab in our DFT code, with a search for lower electronic states (141 atoms): 1,180 s on 32 vCPUs (Intel Xeon).", "rev-vdW-DF2 force constants of an adsorbate by finite differences in our DFT code, 6 runs (141 atoms): 1,979 to 4,834 s each on 16 vCPUs (Intel Xeon)."]}